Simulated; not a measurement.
{"defect": "C in place of O", "place": "8.3 Å from the electrode's outer plane at interface 1, in the amorphous HfO₂", "stack": "amorphous HfO₂ between TiN(001) electrodes", "series": ["C in place of O, in a stack of amorphous HfO₂ between TiN(001) electrodes, by its depth", "Impurities in place of O in the middle of the oxide, in a stack of amorphous HfO₂ between TiN(001) electrodes, by the element", "C in place of O in the middle of the oxide, for amorphous HfO₂ between electrodes, by the electrode"], "model": "The clean cell has 289 atoms and an area of 116 Å², with sides of 10.8 and 10.8 Å. It repeats the electrode and the oxide with no vacuum, so it's a shorted capacitor with two interfaces, whose outer planes of metal are 18.8 Å apart. The electrode is 5 atomic planes of rock-salt TiN(001). It has r²SCAN's lattice. The oxide has its exact formula, with no further oxygen for the electrode. So thin a glass lies partly in layers along the electrodes. The learned potential PET-MAD melted the oxide and cooled it over 19 ps to its bulk's density, with springs that kept the electrode whole and the layers from mixing. r²SCAN took the lowest of 3 such stacks, tried 14 local disturbances on it (none of the last round lowered it by over 0.06 eV), and relaxed its atoms and period. It is one model, and a real interface has many structures. A barrier comes from a straight line through the oxide's inner potentials, extended towards the metal, though in a glass they can bend. ", "method": "Plane-wave PAW DFT, with waves that fade out about a cutoff of 510 eV and end at 561, a shifted 2×2×1 k-mesh and 0.2 eV of Gaussian smearing, extrapolated to none. The meta-GGA r²SCAN and the screened hybrid HSE06 each relaxed all the atoms, and the meta-GGA LAK is a single point on r²SCAN's structures. Each functional's last run had a search for lower electronic states, and a free spin unless a note says otherwise. A hybrid gives the oxide the widest gap of these, and is the least suited to the metal. The learned potential PET-MAD relaxed 11 starts at this site. r²SCAN relaxed 3 of the resulting forms, and then the lowest with its ions moved as for a higher and a lower charge. HSE06 began from r²SCAN's lowest, from any near rival of another charge, and with those moves if a level lay near the Fermi level. Before r²SCAN's lowest form was chosen, another learned potential relaxed 64 distortions of the best so far, which gave no new form to try. The lattice is the clean stack's. Every formation energy includes r²SCAN's step to a 4×4×1 mesh, which is −0.04 eV. The oxide's band edges are its bulk's in the same functional, lined up by the potential at its inner atoms. A glass's lie in the tails of its bands. The cell is neutral, so any charge on the defect comes from the electrodes, whose Fermi level sets it. Every value is for this cell's 8.6 × 10¹³ defects per cm², with no correction to a lone defect. Inside the oxide that density favours smaller charges, lowers a positive defect's levels and raises a negative one's. No value has vibrations or temperature.", "known_errors": "Against 10 measured barriers for electrons, in stacks with stoichiometric interfaces, HSE06 was 1.34 eV off on average (42% of their size), mostly too low. That failed our check, as it did no better between like cases than predicting no change. Against 8 measured barriers for electrons, in stacks with oxidised interfaces, HSE06 was 0.80 eV off on average (25% of their size), mostly too low. That failed our check, as it did no better between like cases than predicting no change. A defect's shift of the barrier had the measured sign in 9 of 9 cases in HSE06, as a median over sites, though 7 of those medians were under 0.1 eV. No formation energy or size of a shift was checked. Where this model's barriers differ from a real gate's, a defect inside the oxide can take another charge there, and its energy differs by about its charge times that. In r²SCAN, doubling the cell's area (at one k-point) lowered the formation energies of charged defects inside the oxide by 0.07 to 0.21 eV in HfO₂ (four cases, averaging 3.5% of their mean size) and by 0.4 to 0.5 eV in SiO₂ (three, 23%). It moved two in amorphous Al₂O₃ by −0.1 and +0.7 eV, the second of which had rebuilt the small cell's glass, and two at an interface by up to 0.06 eV. A harder search, from other random starts, agreed within 0.02 eV in 22 of 23 sampled cases, and lowered one O vacancy in a glass by 1.4 eV (23%). Both used only PET-MAD. Further starts from another learned potential lowered 5 of 50 cases by over 0.1 eV, by a median of 0.4 eV (19%) and up to 4.8, and the method says whether this case had those. No search annealed, so a lower form can still be missed, above all in a glass.", "notes": ["In HSE06 and r²SCAN the bonding also changed over 5 Å from the defect (Ti119–O246), which is particular to this model, and the bands' shifts include that dipole.", "By a continuum model that is good to about a factor of two, with a charge of −2 its periodic copies raise the formation energy by roughly 0.2 eV, against a lone defect's between the same electrodes."], "conventions": "A formation energy exchanges atoms with graphite and O₂ molecules. A solid element has its r²SCAN structure and no spin. Edges and peaks count from the Fermi level, and the near atoms' places from the defect, with z rising through the oxide from interface 1 to 2. The barrier runs from the Fermi level to the oxide's conduction edge, and HSE06's is for its own relaxed stack. The bands' shift fades towards a far electrode because the two are shorted. A peak is one in the density of Kohn–Sham states on the oxide's atoms near the defect, between −5 and +2.8 eV, and isn't a charge transition level. An orbital of both spins that lay wholly on those atoms would count as two states. The defect's charge state counts from the clean site, and is inferred from the count of electrons, the spin and the electrode's gain of Bader electrons, where those agree. Other charge states are given if they were found within 0.7 eV in r²SCAN, or 0.35 in HSE06. The electrode's gain is a tenth to four fifths of the charge, since the oxide's polarisation offsets part of it, and its outer layer can take part.", "the_site_in_the_clean_stack_in_r²SCAN": [{"atom": "O250", "bonds_angstrom": ["Hf 2.02", "Hf 2.15", "Hf 2.19"], "bader_charge": -1.35}], "formation_energy_eV": {"HSE06": 6.05, "LAK": 6.12, "r²SCAN": 6.06}, "inferred_charge_state": {"HSE06": "−2", "LAK": "−2", "r²SCAN": "−2"}, "electron_barrier_of_the_clean_interface_eV": {"HSE06": 1.36, "LAK": 1.04, "r²SCAN": 1.04}, "agreement_of_the_functionals": {"formation_energy": "the same sign in all, with a spread of 0.07 eV, or 1% of its mean size"}, "relaxed_structure": {"HSE06": {"bonds_angstrom": {"C290": {"Hf252": 2.09, "Hf260": 2.2, "Hf199": 2.32, "Hf275": 2.43, "Hf138": 2.48}}, "new_bonds_between_host_atoms_angstrom": {"Ti119–O246": 2.32, "Hf185–O280": 2.43, "O240–Hf275": 2.5}, "broken_bonds_angstrom": {"O262–Hf275": 2.99}, "largest_move_of_a_host_atom_angstrom": {"within 5 Å": 0.69, "beyond": 0.51}, "near_atoms_angstrom": {"C290": [0.0, 0.0, 0.0], "Hf252": [0.66, 1.98, -0.08], "Hf260": [-0.14, -0.53, 2.13], "Hf199": [0.8, -2.15, -0.33], "Hf275": [0.03, 0.05, -2.43], "Hf138": [-2.36, -0.74, -0.19], "O214": [-1.19, -1.47, -1.74], "O149": [-0.86, -2.31, 1.05], "O280": [-2.13, 0.15, 1.66], "O201": [-0.5, 1.95, -1.91], "O135": [1.67, -1.55, 1.62], "O208": [1.59, -1.33, -2.05], "O240": [1.95, 1.46, -1.71], "O241": [2.07, 1.73, 1.29], "O197": [-0.57, 2.9, 1.28], "O207": [-2.91, 0.94, -1.24], "O282": [3.49, -0.7, 0.0]}}, "r²SCAN": {"bonds_angstrom": {"C290": {"Hf252": 2.09, "Hf260": 2.18, "Hf199": 2.32, "Hf275": 2.43, "Hf138": 2.5}}, "new_bonds_between_host_atoms_angstrom": {"Ti119–O246": 2.35, "Hf185–O280": 2.41, "O240–Hf275": 2.55}, "broken_bonds_angstrom": {"O262–Hf275": 2.94}, "largest_move_of_a_host_atom_angstrom": {"within 5 Å": 0.69, "beyond": 0.42}}}, "other_minima_without_the_electronic_search": {"r²SCAN": [{"eV_higher": 2.14, "bonded_to": "three Hf and one O"}]}, "electrons": {"HSE06": {"oxide_edges_nearest_the_defect_in_the_clean_stack_eV": {"valence": -4.31}, "those_edges_as_the_layer_of_defects_shifts_them_eV": {"valence": -3.96, "conduction": 1.59}, "peaks_that_it_adds_in_that_gap": [{"eV": -2.82, "state": "filled", "states_on_the_near_atoms": 3.5, "mostly_on": ["C290"]}, {"eV": -2.14, "state": "filled", "states_on_the_near_atoms": 1.8, "mostly_on": ["C290"]}], "bader_charges": {"C290": -1.97, "Hf252": 2.56, "Hf260": 2.6, "Hf199": 2.68, "Hf275": 2.64, "Hf138": 2.67}, "their_changes_from_the_clean_stack": {"Hf252": -0.21, "Hf260": -0.14, "Hf199": -0.1, "Hf275": -0.13, "Hf138": -0.08}, "spin_on_the_near_atoms_muB": 0.0, "shift_of_the_oxide's_bands_eV_by_distance_from_that_interface": {"4 Å": 0.24, "7 Å": 0.28, "10 Å": 0.36, "12 Å": 0.3, "15 Å": 0.23}}, "LAK": {"oxide_edges_nearest_the_defect_in_the_clean_stack_eV": {"valence": -3.68, "conduction": 0.9}, "those_edges_as_the_layer_of_defects_shifts_them_eV": {"valence": -3.33}, "peaks_that_it_adds_in_that_gap": [{"eV": -2.47, "state": "filled", "states_on_the_near_atoms": 3.5, "mostly_on": ["C290"]}, {"eV": -1.82, "state": "filled", "states_on_the_near_atoms": 1.8, "mostly_on": ["C290"]}], "bader_electrons_gained_by_the_electrode": -0.94, "bader_charges": {"C290": -2.04, "Hf252": 2.58, "Hf260": 2.6, "Hf199": 2.69, "Hf275": 2.65, "Hf138": 2.69}, "their_changes_from_the_clean_stack": {"Hf252": -0.19, "Hf260": -0.15, "Hf199": -0.09, "Hf275": -0.12, "Hf138": -0.07}, "spin_on_the_near_atoms_muB": 0.0, "shift_of_the_oxide's_bands_eV_by_distance_from_that_interface": {"4 Å": 0.25, "7 Å": 0.29, "10 Å": 0.35, "12 Å": 0.3, "15 Å": 0.21}}, "r²SCAN": {"oxide_edges_nearest_the_defect_in_the_clean_stack_eV": {"valence": -3.53}, "those_edges_as_the_layer_of_defects_shifts_them_eV": {"valence": -3.19, "conduction": 1.26}, "peaks_that_it_adds_in_that_gap": [{"eV": -2.32, "state": "filled", "states_on_the_near_atoms": 3.5, "mostly_on": ["C290"]}, {"eV": -1.69, "state": "filled", "states_on_the_near_atoms": 1.8, "mostly_on": ["C290"]}], "bader_electrons_gained_by_the_electrode": -0.89, "bader_charges": {"C290": -1.93, "Hf252": 2.52, "Hf260": 2.54, "Hf199": 2.63, "Hf275": 2.6, "Hf138": 2.63}, "their_changes_from_the_clean_stack": {"Hf252": -0.2, "Hf260": -0.15, "Hf199": -0.1, "Hf275": -0.12, "Hf138": -0.08}, "spin_on_the_near_atoms_muB": 0.0, "shift_of_the_oxide's_bands_eV_by_distance_from_that_interface": {"4 Å": 0.24, "7 Å": 0.28, "10 Å": 0.34, "12 Å": 0.28, "15 Å": 0.21}}}, "run_times": ["search of the defect's forms with the learned potential PET-MAD (289 atoms): 246 s on 16 vCPUs (Intel Xeon).", "relaxation with r²SCAN, 2 runs (289 atoms): 139 to 901 s each on 16 vCPUs (AMD EPYC, Intel Xeon 6975P-C).", "single point with r²SCAN, 4 runs (289 atoms): 343 to 1,934 s each on 32 vCPUs (AMD EPYC, AMD EPYC 9755).", "relaxation with r²SCAN, 5 runs (289 atoms): 657 to 1,698 s each on 32 vCPUs (AMD EPYC 9755, Intel Xeon).", "relaxations with a learned potential, and not DFT (289 atoms): 10 s on one shared H100.", "single point with HSE06 (289 atoms): 304 s on one H200.", "relaxation with HSE06 (289 atoms): 69 s on one H200.", "single point with HSE06, 2 runs (289 atoms): 296 to 369 s each on one H100.", "relaxation with HSE06 (289 atoms): 2,371 s on 60 vCPUs (AMD EPYC).", "run in the DFT code that needed a larger machine (289 atoms): 14,638 s on 60 vCPUs (Intel Xeon).", "relaxation with HSE06 (289 atoms): 48 s on one H100.", "single point with LAK, 2 runs (289 atoms): 721 to 2,019 s each on 32 vCPUs (AMD EPYC, AMD EPYC 9755)."]}